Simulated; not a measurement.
{"formula": "BP", "space_group": "F-43m", "property": "point defect", "of": {"defect": "B vacancy"}, "method": {"name": "HSE06 supercell at one k-point, with the atoms relaxed from where r²SCAN left them after a search in PBEsol, and corrected for its size, with r²SCAN's changes of energy in a larger supercell of 128 atoms", "program": "VASP 6.6.1, with our DFT code for the band gap and the permittivities, our DFT code for the step to the valence-band top, and pydefect 0.10.1 for the correction", "known_error": "This sort of defect wasn't checked systematically, but donors' levels deeper than 0.1 eV were 0.3 eV from measured ones on average, and anion vacancies' 0.5 eV; those tests had no larger supercell and no relaxation in the hybrid. Any check of this hybrid's levels against measurement, here or in the notes, used r²SCAN's step from the supercell's highest filled level to the valence-band top. None was repeated with the hybrid's own step, which is used here. That step is calculated in our DFT code, and is taken to be the same in VASP."}, "notes": ["Each charge's spin was chosen at a k-point that splits degenerate levels, and in PBEsol unless another came close there, so a higher one may be the true one.", "The remaining notes are on the crystal's structure and ground state.", "The gap in r²SCAN is typically 20 to 30% too narrow, by our tests."], "caution": "Some of these results are doubtful; see the notes after them.", "structure": {"cell": {"a": 4.537}, "sites": [["B", "4a", 0, 0, 0], ["P", "4c", 0.25, 0.25, 0.25]], "relaxed_in": "r²SCAN", "starting_structure": "a measured one from the Crystallography Open Database"}, "values": {"host_band_gap_eV": 1.96, "stable_charges": [1, 0, -1, -2], "further_charges_may_be_stable": true, "transition_levels": [{"charges": "+1/0", "above_valence_band_eV": 0.32, "below_conduction_band_eV": 1.64}, {"charges": "0/-1", "above_valence_band_eV": 0.84, "below_conduction_band_eV": 1.13}, {"charges": "-1/-2", "above_valence_band_eV": 1.7, "below_conduction_band_eV": 0.26}], "capture_of_a_carrier": {"charge_before": 0, "captures": "electron", "zero_phonon_line_eV": 1.13, "relaxation_energy_eV": 0.14, "mean_phonon_energy_meV": 73, "huang_rhys_factor": null, "classical_barrier_to_nonradiative_capture_eV": null, "emission_peak_if_radiative_eV": 0.99, "emission_width_at_300_K_eV": 0.25}}, "ground_state": {"method": "r²SCAN", "program": "our DFT code", "energy_above_hull_meV_per_atom": 0, "magnetic_order": "none"}, "notes_on_the_results": {"notes": ["Charges from +3 to −3 were calculated, in a supercell of 54 atoms whose images lie 9.6 Å apart. There, at one mean-value k-point, away from Γ, VASP relaxed 33 defect structures with PBEsol, and then, with r²SCAN, the best at each charge that the defect held. A relaxation stops, often at its first step in the second functional, once it is predicted to gain under 4 meV more in the first or 8 meV in the second, and that gain is counted. One that runs out of steps may have up to 50 meV left. The size correction (after Kumagai and Oba) uses a static permittivity of 8.8.", "VASP then relaxed the perfect cell and seven of the defect's structures in HSE06, on the same lattice. The perfect cell's atoms hardly moved. The valence-band top is the perfect cell's highest level, moved by HSE06's own step from its k-point to the true top, and the gap of 2.0 eV is HSE06's by our DFT code. The step from the perfect cell's highest filled level to the valence-band top is 0.38 eV, by two HSE06 runs in our DFT code on r²SCAN's structures: the perfect supercell at its one k-point, and the crystal's own cell on a k-mesh. Having only one k-point shifts that level, usually downwards through the exact exchange, and counting the step from it cancels that error.", "With r²SCAN, VASP also relaxed the states that are stable or nearly so in a larger supercell, of 128 atoms whose images lie 12.8 Å apart, and corrected them likewise. That changed their energies by +0.25 eV at +1, +0.16 eV at 0, +0.11 eV at −1 and +0.09 eV at −2. HSE06 wasn't run in that cell, and its energies at those charges are given the same changes.", "As the Fermi level rises through the gap, the defect's charge goes from +1 to 0, then −1, then −2. (+1/0) lies 0.32 eV above the valence-band top and 1.64 eV below the conduction-band bottom. (0/−1) lies 0.84 eV above the valence-band top and 1.13 eV below the conduction-band bottom. (−1/−2) lies 1.70 eV above the valence-band top and 0.26 eV below the conduction-band bottom.", "Counting from the valence-band top, the study from r²SCAN's energies, in the same gap, has (+1/0) at 0.44 eV; (0/−1) at 1.03 eV; (−1/−2) at 1.81 eV.", "At a charge of −2, with one unpaired electron and 61% of the atoms' spin on two P, its 4 nearest P (at first 1.96 Å away) move about 0.05 Å inwards. At a charge of −1, with two unpaired electrons and 46% of the atoms' spin on two P, its 4 nearest P (at first 1.96 Å away) move by under 0.05 Å on average. At a charge of 0, with one unpaired electron and 63% of the atoms' spin on four P, its 4 nearest P (at first 1.96 Å away) move by under 0.05 Å on average. At a charge of +1, its 4 nearest P (at first 1.96 Å away) move about 0.1 Å outwards.", "The defect's own relaxation in HSE06 gained 0.06 eV at +3, 0.01 eV at +2, 0.01 eV at +1, 0.00 eV at 0, 0.01 eV at −1, 0.01 eV at −2 and 0.01 eV at −3.", "At a charge of 0 the defect can capture an electron from the conduction-band bottom, which frees 1.13 eV. The atoms then move, by 0.8 amu^½ Å in mass-weighted distance, and give 0.14 eV to phonons, so the emission peaks at 0.99 eV. By the forces that set off that motion, the phonons' mean energy is 73 meV. That makes the band 0.24 eV wide at half its height in the cold, and 0.25 eV at 300 K. The classical barrier to capture and the Huang–Rhys factor are too sensitive to the small forces that were left on the initial structure to be given. Any error in HSE06's gap passes into these energies. Stiff modes rule the phonons' mean energy, so a Huang–Rhys factor made from it would be a lower bound. In our one test, HSE06 put the emission of C in GaN 0.6 eV too low.", "At a charge of −1 or above, the vacancy's holes can bond the anions around it in many ways. So further starting structures brought those anions together, or moved one towards the empty site. The most promising new structures, if any, were also relaxed in r²SCAN, and count where it finds them clearly lower. A still lower one isn't ruled out. That near the conduction-band bottom, and at so high a charge, (−1/−2) may not lie in the gap at all, given the error of the correction for the cell's size.", "The closed shell at a charge of −3 didn't come out stable, but may be, since in r²SCAN the size correction and the valence-band top's move to HSE06's come to over two thirds of its level's height."]}, "run_times": {"this_property": ["Our DFT code, r²SCAN single point (2 atoms, 7×7×7 k-mesh): 2 s on 4 vCPUs (AMD EPYC).", "Our DFT code, HSE06 single point with band energies (2 atoms, 9×9×9 k-mesh, bands at 3 k-points): 10 s on 16 vCPUs (AMD EPYC).", "Our DFT code, r²SCAN single point with band energies (2 atoms, 9×9×9 k-mesh, bands at 4 k-points): 2 s on 4 vCPUs (AMD EPYC).", "Our DFT code, r²SCAN DFPT Γ-point phonons, permittivity and Born charges with their ground state (2 atoms, 7×7×7 k-mesh, further k-points of its own for the field's response): 4 s on 4 vCPUs (AMD EPYC).", "pydefect, finite-size charge corrections, 48 runs: 1 to 3 s each on 4 vCPUs, summing to 99 s.", "Our DFT code, HSE06 single point of the perfect supercell for the step to the valence-band top (54 atoms, 1 k-point): 50 s on 16 vCPUs (Intel Xeon).", "Our DFT code, HSE06 single point with band edges for the step to the valence-band top (2 atoms, 1,100 k-points): 40 s on 16 vCPUs (Intel Xeon).", "Its runs, timed or not, include those on the perfect crystal, and the semilocal search for the defect's structures."]}}